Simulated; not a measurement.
{"formula": "Mg30FeVO32", "space_group": "P4/mmm", "property": "magnetic ground state among collinear orders", "method": {"name": "r²SCAN+U (U = 2.5 eV on Fe and 1 eV on V)", "program": "dft", "known_error": "On oxides and halides with a U in our tests, it told rightly whether a magnet has a net moment or is an antiferromagnet in 158 of 184, missed measured ordered moments by 0.3 μB on average, and gave an order to 10 of 11 that really have none. Its competing phases and elements may have used any of our builds. Put on one zero, their energies agreed within 0.13 meV per atom in nine of ten, but about one magnetic run in fifty ended in another state."}, "notes": ["The moments are spins alone, and a site's is that within a sphere whose radius is about 0.4 of its atom's shortest bond.", "A label such as O1 counts that element's sites, in the structure's order.", "In our tests on oxides, the gap in r²SCAN with a U missed measured ones by 0.5 eV on average, and was about as often too wide as too narrow."], "caution": "Some of these results are doubtful; see the notes after them.", "values": {"magnetic_order": "ferromagnetic", "kind_of_order_is_decided_in_this_method": false, "net_moment_μB_per_formula_unit": 7.0, "magnetisation_T": 0.14, "site_moments_μB": {"Fe": 3.45, "V": 2.23, "O1": 0.05, "O5": 0.04}, "list_of_orders": [{"order": "spins opposed in none of the Fe–V pairs at 5.97 Å and all of the Fe–Fe pairs at 8.41 Å", "energy_meV_per_magnetic_atom": 0.0}, {"order": "parallel spins", "energy_meV_per_magnetic_atom": 0}, {"order": "spins opposed in half of the Fe–V pairs at 5.97 Å and none of the Fe–Fe pairs at 8.41 Å", "energy_meV_per_magnetic_atom": 0.1}, {"order": "spins opposed in all of the Fe–V pairs at 5.97 Å and all of the Fe–Fe pairs at 8.41 Å", "energy_meV_per_magnetic_atom": 0.3}, {"order": "Fe opposed to V (spins opposed in all of the Fe–V pairs at 5.97 Å and none of the Fe–Fe pairs at 8.41 Å)", "energy_meV_per_magnetic_atom": 0.3}]}, "structure": {"cell": {"a": 8.437, "c": 8.413}, "sites": [["Mg", "1a", 0, 0, 0], ["Mg", "1c", 0.5, 0.5, 0], ["Mg", "2e", 0, 0.5, 0.5], ["Mg", "2f", 0, 0.5, 0], ["Mg", "4j", 0.25, 0.25, 0], ["Mg", "4k", 0.2493, 0.2493, 0.5], ["Mg", "8s", 0.2513, 0, 0.2501], ["Mg", "8t", 0.2497, 0.5, 0.2498], ["Fe", "1b", 0, 0, 0.5], ["V", "1d", 0.5, 0.5, 0.5], ["O", "2g", 0, 0, 0.2497], ["O", "2h", 0.5, 0.5, 0.2452], ["O", "4i", 0, 0.5, 0.2485], ["O", "4l", 0.2494, 0, 0], ["O", "4m", 0.2562, 0, 0.5], ["O", "4n", 0.2496, 0.5, 0], ["O", "4o", 0.2462, 0.5, 0.5], ["O", "8r", 0.2498, 0.2498, 0.2502]], "relaxed_in": "r²SCAN+U (U = 2.5 eV on Fe and 1 eV on V)", "starting_structure": "a calculated one from the Materials Project"}, "ground_state": {"method": "r²SCAN+U", "program": "dft", "energy_above_hull_meV_per_atom": 15}, "notes_on_the_results": {"notes": ["By their coarse meshes of k-points, the list's energies can be several meV off.", "The lowest orders that were compared lie within 1 meV per magnetic atom of each other, so in this method the crystal would order only below about 10 K, if at all, unless other pairs of spins couple more strongly.", "The lowest calculated mixture of competing phases rests on the fitted energy of Fe, with which that metal's compounds are usually off by 0.1 eV for each of its atoms, and seldom by over 0.3. Alloys and other metal-rich compounds of Fe are left out in r²SCAN+U, and one of them might lower the mixture.", "The magnetic order is undecided, since the lowest states are too close to rank with confidence. One of them has opposed spins and no net moment, and the values are for another.", "This is the lowest state found from seven collinear starts. The list's distances and energies, per Fe or V atom, are from rougher runs with fewer k-points, on the structure relaxed from parallel spins. With the full k-points, and relaxed only where that promised a gain, the best other state lies within 0.1 meV per Fe or V atom of it. The list leaves out further states, from +0.1 up.", "The electrons with a U may settle in several states, and this is the lowest that a search found in this cell."]}}